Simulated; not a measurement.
{"formula": "SiO2", "space_group": "Imma", "property": "large polarons", "method": {"name": "r²SCAN, by Fröhlich's model and Feynman's solution of it, from the band masses, the Born charges and the vibrations at Γ", "program": "dft", "known_error": "In our tests on six simple semiconductors and halides, the electrons' coupling lay within 20% of the value that follows from measurements in five (listed by Devreese, arXiv:cond-mat/0004497) and was half of it in CuCl (whose measured phonon we took from memory), and holes, edges of d or f bands and compounds of Pb, Bi or Po weren't tested."}, "notes": ["The remaining notes are on the crystal's structure and ground state.", "The gap in r²SCAN is typically 20 to 30% too narrow, by our tests."], "caution": "The crystal's structure or ground state is in some doubt; see the notes after the results.", "values": {"electron_frohlich_coupling": null, "electron_polaron_binding_meV": null, "electron_polaron_mass_m_e": null, "hole_frohlich_coupling": null, "hole_polaron_binding_meV": null, "hole_polaron_mass_m_e": null, "mean_longitudinal_polar_phonon_meV": null}, "structure": {"cell": {"a": 5.249, "b": 13.999, "c": 25.947}, "sites": [["Si", "4e", 0, 0.25, 0.0257], ["Si", "4e", 0, 0.25, 0.5446], ["Si", "8h", 0, 0.0398, 0.0588], ["Si", "8h", 0, 0.0537, 0.6062], ["Si", "8h", 0, 0.1399, 0.716], ["O", "4a", 0, 0, 0], ["O", "4e", 0, 0.25, 0.6963], ["O", "8g", 0.25, 0.6198, 0.25], ["O", "8h", 0, 0.0678, 0.6677], ["O", "8h", 0, 0.155, 0.0605], ["O", "8h", 0, 0.1573, 0.5803], ["O", "8i", 0.2497, 0.25, 0.9903], ["O", "16j", 0.25, 0.0037, 0.0886]], "relaxed_in": "r²SCAN", "starting_structure": "a calculated one from the Materials Project"}, "ground_state": {"method": "r²SCAN", "program": "dft", "energy_above_hull_meV_per_atom": 25, "magnetic_order": "none"}, "notes_on_the_results": {"notes": ["A vibration at Γ is imaginary, at 101i cm⁻¹, so the crystal would distort. That vibration's kinetic energy is 98% O. The model can't be solved with that vibration. ε∞, which doesn't depend on the vibrations, is 1.82.", "The remaining notes are on the crystal's structure and ground state.", "The crystal lies 25 meV per atom above another structure of this formula, a measured one (COD 9005017) in space group P3_221."]}, "run_times": {"this_property": ["r²SCAN DFPT Γ-point phonons, permittivity and Born charges with their ground state (48 atoms, 15 k-points, further k-points of its own for the field's response): 4.0 min on 16 vCPUs (Intel Xeon).", "r²SCAN single point with band energies (48 atoms, 15 k-points, bands at 56 k-points): 47 s on 16 vCPUs (Intel Xeon).", "Together these used 77 vCPU-minutes."]}}